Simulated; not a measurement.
{"material": "amorphous Be₀.₈Hf₀.₂O₁.₂ on GaN", "family": "amorphous insulators on GaN and silicon carbide", "design": {"channel": "GaN", "host": "Be", "guest": "Hf", "share": 0.2, "nitrogen": 0}, "what": "one cell of amorphous Be₀.₈Hf₀.₂O₁.₂", "formula": "Be48Hf12O72", "method": "Quenched from the melt with the learned potential PET-MAD, which also gave the vibrations, and relaxed with its cell in r²SCAN (our DFT code). The gap with vibrations is from one snapshot, so its difference from the gap at rest is noisy. A gap is at Γ. It passes over one filled level for every 20 anions, and up to as many empty ones that are spread over fewer than ten atoms. The optical permittivity is from r²SCAN in VASP.", "check_against_measurements": {"summary": "Barriers for holes were compared with 18 photoemission values from three groups, mostly of simple oxides on GaN. A change of insulator within one group's values was 0.63 eV off, against 1.03 eV for predicting no change, but among the metal oxides alone it was hardly better than predicting no change. Barriers for electrons failed the same check (1.6 eV off, no better than no change), and oxynitrides, the interface's own dipole and the other properties are unchecked.", "properties": {"barrier for holes": {"bar": "missed, with an error in a change of 0.63 eV, where 0.5 was allowed and predicting no change gives 1.03", "least_change_taken_as_resolved": "0.65 eV"}}, "failed": {"barrier for electrons": "an error in a change of 1.63 eV, against a bar of 0.50 and 1.60 for predicting no change"}}, "known_limit": "Against 12 measured cases on GaN and SiC, ten of this method's conduction edges were within about 0.8 eV, as often high as low. MgO's was about 3 eV too low, and that of an oxide of Al and Ti 1.5 eV too high. So a change in the barrier for electrons between insulators was no better than predicting none.", "caveats": ["By our own rule, a cell is partly crystallised if its cations' strongest Bragg peak is over half a perfect crystal's. Glassy ones have 0.15 to 0.4 of it, and some lie between.", "The hybrid's gaps of these glasses can miss those of real films by about 2 eV either way. Silica's is 9.9 eV against a measured 8.9 (Afanas'ev and Stesmans, 2000), and MgO's barriers on GaN are 2.3 eV for holes and 0.1 for electrons, against a measured 1.2 and 2.8 (Supardan and colleagues, 2019)."], "quench_ps": 14.7, "partly_crystallised": false, "density_g_cm3": 4.721, "optical_permittivity_zz": 3.083, "gap_ev": {"r2scan": 5.347, "hse06": 6.205, "dielectric_dependent_pbe0": 7.713, "dielectric_dependent_pbe0_with_vibrations": 7.696}, "cations": {"Be": {"anions_around": 3.646, "median_bond_angstrom": 1.608}, "Hf": {"anions_around": 6.417, "median_bond_angstrom": 2.096}}, "largest_force_left_ev_angstrom": 0.033, "structure_from_learned_potential": {"lattice_angstrom": [[10.94, 0.0, 0.0], [0.0, 10.94, 0.0], [0.0, 0.0, 10.94]], "sites_fractional": [["Be", 0.6532, 0.8925, 0.2202], ["O", 0.9532, 0.0618, 0.8043], ["Be", 0.7361, 0.2679, 0.7403], ["O", 0.825, 0.6212, 0.3937], ["O", 0.1587, 0.4629, 0.3102], ["O", 0.7276, 0.4774, 0.5494], ["Be", 0.5938, 0.8341, 0.4904], ["O", 0.8747, 0.2734, 0.6848], ["O", 0.1107, 0.0438, 0.4247], ["Be", 0.716, 0.7007, 0.3304], ["Hf", 0.5722, 0.4149, 0.2556], ["O", 0.9773, 0.3012, 0.2203], ["Be", 0.4918, 0.8443, 0.8201], ["Be", 0.15, 0.6685, 0.5616], ["Be", 0.0287, 0.413, 0.3104], ["Be", 0.4575, 0.2897, 0.7545], ["Be", 0.0834, 0.2211, 0.1457], ["O", 0.7338, 0.3557, 0.8539], ["O", 0.5941, 0.2394, 0.2215], ["Hf", 0.3192, 0.8894, 0.5819], ["O", 0.0739, 0.2653, 0.8576], ["Be", 0.1879, 0.1999, 0.7896], ["Be", 0.0409, 0.8165, 0.0267], ["Be", 0.608, 0.3996, 0.5495], ["Be", 0.8465, 0.4273, 0.8827], ["O", 0.9488, 0.3862, 0.426], ["O", 0.1601, 0.3489, 0.0839], ["Be", 0.291, 0.282, 0.1391], ["O", 0.6495, 0.8561, 0.0687], ["O", 0.4543, 0.0739, 0.3319], ["O", 0.7664, 0.6759, 0.9861], ["Be", 0.3539, 0.6364, 0.1809], ["O", 0.7208, 0.1107, 0.7524], ["O", 0.0062, 0.6396, 0.5301], ["Hf", 0.2832, 0.1197, 0.3675], ["O", 0.9732, 0.8439, 0.6912], ["O", 0.6787, 0.9365, 0.5055], ["O", 0.1806, 0.8015, 0.498], ["O", 0.4038, 0.6146, 0.3138], ["Be", 0.4899, 0.7252, 0.3615], ["Be", 0.2138, 0.4548, 0.1766], ["Be", 0.9996, 0.9928, 0.1194], ["Hf", 0.3199, 0.4513, 0.4044], ["O", 0.9363, 0.5208, 0.2051], ["O", 0.4984, 0.0518, 0.0925], ["Hf", 0.7475, 0.6744, 0.7987], ["Be", 0.4691, 0.3789, 0.9917], ["Be", 0.9383, 0.9154, 0.8204], ["O", 0.4278, 0.7178, 0.0914], ["O", 0.5841, 0.9389, 0.7659], ["O", 0.1169, 0.8945, 0.1288], ["O", 0.2441, 0.5467, 0.5455], ["O", 0.0383, 0.6627, 0.0263], ["O", 0.1196, 0.1732, 0.6562], ["Hf", 0.0522, 0.0034, 0.5929], ["Be", 0.8595, 0.1252, 0.6978], ["Be", 0.6146, 0.4101, 0.7934], ["O", 0.527, 0.8372, 0.2671], ["O", 0.4524, 0.8401, 0.469], ["O", 0.1803, 0.9255, 0.7154], ["O", 0.2771, 0.281, 0.4713], ["Hf", 0.9127, 0.4777, 0.5718], ["O", 0.2432, 0.5786, 0.1182], ["Be", 0.5804, 0.0775, 0.7442], ["O", 0.388, 0.806, 0.7266], ["Be", 0.2585, 0.2091, 0.5976], ["Be", 0.0189, 0.2825, 0.7102], ["Be", 0.0043, 0.6364, 0.1643], ["O", 0.4903, 0.3828, 0.8574], ["Be", 0.2975, 0.7051, 0.786], ["Hf", 0.1105, 0.8859, 0.3175], ["O", 0.6184, 0.6984, 0.4423], ["O", 0.5143, 0.4162, 0.4363], ["Be", 0.1869, 0.6206, 0.9923], ["O", 0.8889, 0.5515, 0.815], ["O", 0.3596, 0.378, 0.2322], ["O", 0.9486, 0.9751, 0.2589], ["O", 0.6764, 0.0321, 0.2517], ["O", 0.7985, 0.8689, 0.8514], ["O", 0.5925, 0.3177, 0.6684], ["O", 0.1658, 0.6815, 0.7123], ["O", 0.8056, 0.1794, 0.3645], ["Be", 0.5256, 0.9221, 0.0503], ["O", 0.2575, 0.7264, 0.9236], ["Be", 0.0103, 0.143, 0.9148], ["Be", 0.7229, 0.6206, 0.5119], ["Be", 0.5396, 0.1019, 0.2213], ["Be", 0.7169, 0.9665, 0.7914], ["O", 0.2991, 0.2973, 0.7217], ["O", 0.3831, 0.2675, 0.028], ["O", 0.425, 0.9046, 0.9455], ["O", 0.224, 0.087, 0.8822], ["O", 0.2148, 0.1741, 0.2069], ["Be", 0.7065, 0.1673, 0.2697], ["Be", 0.8627, 0.3043, 0.3347], ["O", 0.9399, 0.8485, 0.4616], ["Be", 0.917, 0.7676, 0.5857], ["O", 0.2879, 0.9296, 0.3217], ["O", 0.6731, 0.6018, 0.2264], ["Be", 0.9397, 0.403, 0.1276], ["O", 0.8852, 0.0602, 0.5719], ["O", 0.3153, 0.071, 0.5623], ["O", 0.0624, 0.8689, 0.8915], ["Be", 0.7823, 0.828, 0.0009], ["Be", 0.5037, 0.6048, 0.798], ["O", 0.9023, 0.8661, 0.0691], ["O", 0.7677, 0.8249, 0.2808], ["Be", 0.4345, 0.9264, 0.3336], ["O", 0.7549, 0.3975, 0.2855], ["O", 0.3709, 0.577, 0.7734], ["Be", 0.8913, 0.8459, 0.2123], ["O", 0.0158, 0.1214, 0.0533], ["O", 0.0006, 0.7333, 0.2689], ["Hf", 0.5997, 0.6573, 0.065], ["Be", 0.1631, 0.964, 0.8498], ["Hf", 0.8111, 0.9944, 0.4055], ["Be", 0.3577, 0.7859, 0.9926], ["Hf", 0.2239, 0.4821, 0.7214], ["O", 0.5574, 0.7172, 0.8726], ["Hf", 0.394, 0.105, 0.9512], ["O", 0.6246, 0.5483, 0.7546], ["Be", 0.0972, 0.8017, 0.756], ["O", 0.9462, 0.4208, 0.9875], ["O", 0.5385, 0.4763, 0.0739], ["Be", 0.0944, 0.3754, 0.9562], ["Be", 0.9456, 0.7026, 0.4029], ["O", 0.7925, 0.6985, 0.6194], ["O", 0.059, 0.4141, 0.6654], ["O", 0.139, 0.5053, 0.894], ["Be", 0.8073, 0.5295, 0.277], ["O", 0.4746, 0.1491, 0.7971], ["Be", 0.9967, 0.5569, 0.9257]]}, "structure_after_r2scan": {"lattice_angstrom": [[11.07, -0.118, -0.122], [-0.118, 10.823, 0.095], [-0.122, 0.095, 10.944]], "sites_fractional": [["Be", 0.6523, 0.8925, 0.2195], ["O", 0.9528, 0.0626, 0.8026], ["Be", 0.738, 0.2673, 0.7421], ["O", 0.8221, 0.6202, 0.3935], ["O", 0.1602, 0.4579, 0.3084], ["O", 0.728, 0.4718, 0.551], ["Be", 0.5963, 0.8326, 0.4929], ["O", 0.8757, 0.2765, 0.6858], ["O", 0.1177, 0.0421, 0.428], ["Be", 0.7135, 0.7008, 0.3314], ["Hf", 0.5682, 0.412, 0.2578], ["O", 0.9794, 0.3058, 0.2204], ["Be", 0.4917, 0.8447, 0.8145], ["Be", 0.1489, 0.664, 0.5587], ["Be", 0.0435, 0.3855, 0.3254], ["Be", 0.4586, 0.2878, 0.7584], ["Be", 0.0839, 0.2233, 0.1454], ["O", 0.7352, 0.3569, 0.8527], ["O", 0.5965, 0.239, 0.2165], ["Hf", 0.3173, 0.8889, 0.5744], ["O", 0.0787, 0.2655, 0.8566], ["Be", 0.1902, 0.1996, 0.7904], ["Be", 0.0416, 0.8191, 0.026], ["Be", 0.606, 0.3976, 0.5521], ["Be", 0.8489, 0.4274, 0.8838], ["O", 0.9524, 0.3811, 0.4293], ["O", 0.1619, 0.3508, 0.0844], ["Be", 0.2923, 0.2842, 0.1437], ["O", 0.6499, 0.8574, 0.0678], ["O", 0.4586, 0.078, 0.3355], ["O", 0.7626, 0.675, 0.9856], ["Be", 0.3547, 0.6409, 0.181], ["O", 0.7222, 0.112, 0.7494], ["O", 0.0048, 0.6371, 0.5294], ["Hf", 0.2907, 0.1245, 0.3704], ["O", 0.9723, 0.842, 0.691], ["O", 0.6848, 0.9344, 0.506], ["O", 0.1817, 0.7927, 0.4903], ["O", 0.4005, 0.6186, 0.3154], ["Be", 0.491, 0.7263, 0.3621], ["Be", 0.1986, 0.4611, 0.1725], ["Be", 0.001, 0.9946, 0.1202], ["Hf", 0.3236, 0.4539, 0.4065], ["O", 0.9098, 0.531, 0.1863], ["O", 0.4927, 0.0463, 0.0976], ["Hf", 0.7478, 0.6738, 0.7974], ["Be", 0.4669, 0.3784, 0.9921], ["Be", 0.9387, 0.9144, 0.8177], ["O", 0.4306, 0.7209, 0.0906], ["O", 0.5846, 0.9385, 0.7586], ["O", 0.1174, 0.8975, 0.1295], ["O", 0.2436, 0.5434, 0.5462], ["O", 0.0393, 0.6643, 0.0257], ["O", 0.1212, 0.1748, 0.6565], ["Hf", 0.051, 0.0062, 0.5924], ["Be", 0.8601, 0.1262, 0.6951], ["Be", 0.615, 0.4098, 0.7927], ["O", 0.5271, 0.8409, 0.2709], ["O", 0.4564, 0.8407, 0.474], ["O", 0.1802, 0.9226, 0.711], ["O", 0.2753, 0.2833, 0.4754], ["Hf", 0.9109, 0.4737, 0.572], ["O", 0.2438, 0.5823, 0.1185], ["Be", 0.5806, 0.0797, 0.7466], ["O", 0.3859, 0.8066, 0.722], ["Be", 0.2605, 0.2085, 0.6003], ["Be", 0.0207, 0.2832, 0.712], ["Be", 0.9887, 0.6421, 0.1586], ["O", 0.4937, 0.3832, 0.8594], ["Be", 0.2968, 0.7059, 0.7837], ["Hf", 0.1133, 0.8859, 0.3184], ["O", 0.6187, 0.6967, 0.4437], ["O", 0.5138, 0.4174, 0.4398], ["Be", 0.1863, 0.6246, 0.9915], ["O", 0.8896, 0.555, 0.8183], ["O", 0.3687, 0.3678, 0.2433], ["O", 0.9519, 0.9768, 0.2586], ["O", 0.6769, 0.0324, 0.2501], ["O", 0.7982, 0.8687, 0.8476], ["O", 0.589, 0.3157, 0.6713], ["O", 0.1654, 0.6796, 0.7096], ["O", 0.807, 0.1799, 0.3624], ["Be", 0.5267, 0.9211, 0.0484], ["O", 0.2576, 0.7306, 0.9203], ["Be", 0.0118, 0.1425, 0.9133], ["Be", 0.7231, 0.6171, 0.5125], ["Be", 0.5403, 0.1009, 0.2224], ["Be", 0.7169, 0.9652, 0.7831], ["O", 0.3015, 0.2953, 0.7261], ["O", 0.3789, 0.2681, 0.0302], ["O", 0.4297, 0.9056, 0.939], ["O", 0.2244, 0.0836, 0.8811], ["O", 0.2111, 0.1756, 0.2121], ["Be", 0.7077, 0.169, 0.2664], ["Be", 0.8571, 0.3097, 0.3385], ["O", 0.9403, 0.8483, 0.4615], ["Be", 0.9175, 0.7651, 0.5847], ["O", 0.2913, 0.9315, 0.3303], ["O", 0.6652, 0.6031, 0.2286], ["Be", 0.9347, 0.4079, 0.128], ["O", 0.8875, 0.064, 0.5699], ["O", 0.32, 0.0739, 0.5655], ["O", 0.0623, 0.8689, 0.8895], ["Be", 0.7813, 0.8285, 0.9996], ["Be", 0.5024, 0.6032, 0.7961], ["O", 0.9027, 0.8654, 0.0685], ["O", 0.7676, 0.8258, 0.2797], ["Be", 0.4379, 0.9288, 0.3382], ["O", 0.7507, 0.3978, 0.2929], ["O", 0.3691, 0.577, 0.7769], ["Be", 0.8913, 0.8471, 0.213], ["O", 0.0168, 0.1239, 0.0524], ["O", 0.9966, 0.7337, 0.2686], ["Hf", 0.5983, 0.6567, 0.0619], ["Be", 0.1668, 0.9589, 0.8462], ["Hf", 0.8121, 0.9933, 0.4029], ["Be", 0.3619, 0.7864, 0.9878], ["Hf", 0.2232, 0.4809, 0.7232], ["O", 0.5554, 0.7164, 0.8704], ["Hf", 0.3915, 0.104, 0.9552], ["O", 0.621, 0.5502, 0.7493], ["Be", 0.097, 0.799, 0.752], ["O", 0.9503, 0.4159, 0.9866], ["O", 0.5327, 0.4759, 0.0761], ["Be", 0.0944, 0.376, 0.9558], ["Be", 0.9437, 0.7016, 0.4021], ["O", 0.7945, 0.6944, 0.6189], ["O", 0.058, 0.4163, 0.6666], ["O", 0.1381, 0.5087, 0.8947], ["Be", 0.8, 0.5315, 0.2742], ["O", 0.4794, 0.1474, 0.807], ["Be", 0.9989, 0.5576, 0.9255]]}, "run_times": ["r²SCAN and HSE06 on the channel's crystal in our DFT code (4 atoms): 11 s on 16 vCPUs (Intel Xeon).", "melt, quench and vibrations of the glass with PET-MAD, 6 runs (132 atoms): 2,787 to 2,950 s each on 4 vCPUs (AMD EPYC).", "r²SCAN relaxation of the glass in our DFT code, 6 runs (132 atoms): 144 to 952 s each on 16 vCPUs (AMD EPYC, Intel Xeon).", "levels of the glass in our DFT code, once with HSE06 and twice with dielectric-dependent PBE0, 6 runs (132 atoms): 293 to 838 s each on 16 vCPUs (AMD EPYC, Intel Xeon).", "melt and quench of the insulator on the channel with PET-MAD, 10 runs (320 atoms): 1,112 to 2,140 s each on 16 vCPUs (AMD EPYC, Intel Xeon).", "r²SCAN relaxation of the stack in our DFT code, 10 runs (410 atoms): 346 to 1,168 s each on 16 vCPUs (AMD EPYC, Intel Xeon)."]}